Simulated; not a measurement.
{"formula": "CsRb2TlBr4", "space_group": "P2/m", "property": "band gap", "method": {"name": "HSE06, without phonons or spin–orbit coupling, but for the values that name the coupling", "program": "dft", "known_error": "In our tests on ten halides of Tl or Pb, HSE06 without spin–orbit coupling missed the measured gap by 0.3 eV on average, either way."}, "notes": ["The change that spin–orbit coupling makes to the gap is from HSE06 made self-consistent with it.", "In our tests on five halides of Tl or Pb, HSE06's gap with the coupling was 0.4 to 1.0 eV narrower than the measured one.", "Coordinates of k are in the reciprocal axes of the conventional cell."], "values": {"band_gap_eV": 4.69, "gap_type": "indirect", "valence_top_at": "zone-boundary point k = (0, 0, 0.5)", "conduction_bottom_at": "zone-boundary point k = (0.5, 0, 0)", "least_direct_gap_eV": 4.73, "least_direct_gap_at": "zone-boundary point k = (0.5, 0, 0)", "band_gap_with_spin_orbit_eV": 4.42, "least_direct_gap_with_spin_orbit_eV": 4.46}, "structure": {"cell": {"a": 8.413, "b": 4.859, "c": 8.446, "beta": 109.34}, "sites": [["Cs", "1a", 0, 0, 0], ["Rb", "1f", 0, 0.5, 0.5], ["Rb", "1g", 0.5, 0, 0.5], ["Tl", "1e", 0.5, 0.5, 0], ["Br", "2m", 0.2608, 0, 0.7501], ["Br", "2n", 0.2647, 0.5, 0.2578]], "relaxed_in": "r²SCAN+rVV10", "starting_structure": "a calculated one from the Alexandria database"}, "ground_state": {"method": "r²SCAN+rVV10", "program": "dft", "energy_above_hull_meV_per_atom": 31, "band_gap_eV": 4.14, "band_gap_with_spin_orbit_eV": 3.85, "magnetic_order": "none"}, "run_times": {"this_property": ["HSE06 single point with band energies, 2 runs (8 atoms, bands at 2 k-points): 5 s (12 k-points) and 6 s (16 k-points) on 16 vCPUs (AMD EPYC).", "HSE06+SOC single point with band energies (8 atoms, 12 k-points, bands at 2 k-points): 47 s on 16 vCPUs (Intel Xeon).", "Together these used 15 vCPU-minutes."]}}